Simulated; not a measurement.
{"formula": "MoSi2", "space_group": "I4/mmm", "property": "relaxed structure and ground state", "method": {"name": "PBEsol", "program": "dft", "in_general": "The crystal is relaxed with density functional theory in a plane-wave PAW code, using PBEsol, a GGA functional, with spin. DFT starts from a learned potential's guess (PET-MAD or PET-OMat) where that lies near the starting structure, and from the starting structure too where the guess goes far. A few collinear magnetic orders are tried wherever a moment survives, and the relaxation keeps the starting symmetry unless such an order lowers it. All this is at 0 K, for perfectly ordered crystals, without zero-point energy, spin–orbit coupling, a Hubbard U or long-range dispersion forces."}, "structure": {"cell": {"a": 3.19, "c": 7.82}, "sites": [["Mo", "2a", 0, 0, 0], ["Si", "4e", 0, 0, 0.3351]], "relaxed_in": "PBEsol", "starting_structure": "a measured one from the Crystallography Open Database", "before_relaxation": {"space_group": "I4/mmm", "cell": {"a": 3.2, "c": 7.861}, "sites": [["Mo", "2a", 0, 0, 0], ["Si", "4e", 0, 0, 0.333]]}}, "values": {"volume_Å3_per_atom": 13.27, "density_g_per_cm3": 6.35, "formation_energy_eV_per_atom": -0.604, "band_gap_eV": 0.0, "magnetic_order": "none"}, "measured": ["Measured at an unlisted temperature: a = 3.200 Å and c = 7.861 Å (Zeitschrift für Physikalische Chemie (Leipzig) 128, 39, 1927; COD 1010282). Cells that old were often given in kX units, and so may be 0.2% too short. The relaxed volume is 1.1% smaller. In the measured cell, the relaxed fractional coordinates put every atom within 0.02 Å of its measured place."], "notes_on_the_results": {"notes": ["Relaxed MoSi₂: space group I4/mmm, 3 atoms in the primitive cell, 13.27 Å³ per atom, 6.35 g/cm³", "Neighbours: Mo has 10 Si (8 at 2.60 and 2 at 2.62 Å) and 4 Mo at 3.19 Å. Si has 5 Si (1 at 2.58 and 4 at 2.62 Å) and 5 Mo (4 at 2.60 and 1 at 2.62 Å).", "Formation energy: −0.604 eV per atom, from bcc Mo (space group Im-3m) and Si (space group Fd-3m).", "Magnetism: no moments. No lower state came from starting with parallel spins.", "Band gap (PBEsol): none, so it is a metal. Its electrons could fill whole bands, but these overlap the next by at least 0.94 eV. The density of states at the Fermi level, averaged over about 0.1 eV, is 0.08 per eV per atom."]}, "run_times": {"this_calculation": ["PBEsol single point, 4 runs (3 atoms): from 1 s (200 k-points, spin-polarised) to 3 s (864 k-points, spin-polarised, light settings) on 4 vCPUs (AMD EPYC), summing to 7 s.", "PBEsol relaxation, 2 runs (3 atoms): 4 s (972 k-points, 6 steps) and 12 s (5,400 k-points, 5 steps) on 4 vCPUs (AMD EPYC).", "PBEsol single point with band energies (3 atoms, 1,125 k-points, bands at 460 k-points): 2 s on 4 vCPUs (AMD EPYC).", "Together these used 1.7 vCPU-minutes."]}}